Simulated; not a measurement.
{"formula": "PdAuZnAl", "space_group": "F-43m", "property": "optical response and colour of a metal", "method": {"name": "r²SCAN", "program": "dft", "known_error": "In our tests on 21 metals, its reflectance near 633 nm missed the measured one by 4 percentage points in the median, but by 19 to 28 in copper, TiN and AuAl₂, and in an earlier test by 38 in VN."}, "notes": ["The spectrum is that of independent particles, without local fields or spin–orbit coupling. The free electrons' damping isn't calculated, but taken as 0.1 eV. The transitions between bands are smeared by 0.1 eV, and their lifetimes, which would smooth peaks and dips, are left out.", "A reflectance is a flat surface's at normal incidence, and the colour is that of its mirror reflection in daylight. They and ε are means over polarisations. The film is free-standing and has that mean ε, and the sunlight is AM1.5G. The sphere is far smaller than the wavelength, and a value for a range is a mean over photon energy. The dip is the lowest clear local minimum from 390 to 750 nm, and its place is only rough.", "r²SCAN puts the filled d bands of Au too high, so any transitions from them begin too low, in a true metal by some tenths of an eV.", "The lowest plasmon is taken as the first energy at which ε₁ rises through zero with an ε₂ under 2, or under 5 if that zero is sharp. The strongest peak of energy loss can lie far higher."], "values": {"unscreened_plasma_energy_of_free_electrons_eV": 8.7, "lowest_plasmon_eV": 2.31, "interband_onset_eV": null, "width_of_clear_window_above_plasmon_eV": 0.0, "reflectance_percent": {"450 nm": 41, "550 nm": 49, "633 nm": 92, "650 nm": 93}, "permittivity_at_633_nm": {"ε1": -10, "ε2": 1.4}, "dip_in_reflectance": {"wavelength_nm": 530, "reflectance_percent": 18}, "interband_ε2": {"0.5 eV": 33, "0.75 eV": 7.5, "1 eV": 2.8, "1.25 eV": 1.4, "1.5 eV": 0.81, "2 eV": 0.39, "3 eV": 11, "5 eV": 5.2}, "plasmonic_quality_−ε1/ε2_at_633_nm": 7.2, "colour_CIELAB": {"L*": 80, "a*": 36, "b*": 19, "C*": 41}, "sunlight_absorbed_by_an_opaque_piece_percent": 21, "daylight_through_a_10_nm_film_percent": 72, "absorption_of_a_small_sphere_in_water_um2_per_um3": {"400 to 700 nm": 29, "700 to 1350 nm": 0.75}, "mean_interband_ε2_from_800_to_2500_nm": 6.3}, "structure": {"cell": {"a": 6.194}, "sites": [["Pd", "4a", 0, 0, 0], ["Au", "4b", 0.5, 0.5, 0.5], ["Zn", "4c", 0.25, 0.25, 0.25], ["Al", "4d", 0.75, 0.75, 0.75]], "relaxed_in": "r²SCAN", "starting_structure": "a calculated one from the Alexandria database"}, "ground_state": {"method": "r²SCAN", "program": "dft", "energy_above_hull_meV_per_atom": 55, "magnetic_order": "none"}, "notes_on_the_results": {"notes": ["With the transitions between bands, the lowest plasmon lies at 2.31 eV, where the mean ε₁ rises through zero and ε₂, with the free electrons' part, is 2.4. With such a loss a zero counts only if its width is under a fifth of its energy, and this one's width is 0.16 eV, which depends on the assumed damping.", "Up to 8 eV, the mean ε₂ of the transitions between bands has a local peak of 11 at 3.0 eV. It is already over 1 at 0.3 eV, the lowest energy that is looked at, so no onset is given. But it falls under 1 higher up. Counting only energies below 5 eV, it stays there longest from 1.40 eV, and that stretch ends at 2.25 eV. It is over 1 at the plasmon, so no clear window, in which it would stay under 1, opens there.", "Between 0.5 and 5 eV, a small sphere of it in water absorbs with its most prominent peak at 2.19 eV, where its cross-section for each volume is 169 μm² per μm³ and ε is −3.7 + 1.4i. The sphere's plasmon needs ε₁ near −3.5 and a small ε₂."]}, "run_times": {"this_property": ["r²SCAN single point with independent-particle optics (4 atoms, 1,024 k-points, 51 bands, k·p interpolation between the k-points): 30 s on 4 vCPUs (Intel Xeon)."]}}